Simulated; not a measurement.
{"formula": "Pb2MgCl6", "space_group": "P4_2/mnm", "property": "refractive index and optical absorption", "method": {"name": "r²SCAN+rVV10 by independent particles, moved to HSE06's gap, without excitons, local fields, phonons or spin–orbit coupling", "program": "dft", "known_error": "In our tests on 54 crystals with direct gaps over 1.2 eV, it missed the refractive index measured below the gap by 3% on average, while Abbe numbers were about a quarter too high, and absorption near the edge was often only half the measured."}, "notes": ["If p, d or f levels of Pb form a band edge, spin–orbit coupling mixes them, which can brighten a weak or forbidden transition, though not one that parity forbids, and can shrink the spread between polarisations.", "The onsets share the error of HSE06's gap. In our tests on 56 compounds of Tl, Pb or Bi, HSE06 without spin–orbit coupling missed the measured gap by 0.5 eV on average, and was usually too wide.", "If this is a halide perovskite, its gap with the coupling is far too narrow: in our tests by 0.5 eV with germanium, and in static cubic cells by 1.1 to 2.1 with tin and 1.5 with lead.", "Coordinates of k are in the reciprocal axes of the conventional cell.", "The remaining notes are on the crystal's structure and ground state.", "Without spin–orbit coupling, the gap in r²SCAN+rVV10 of a halide of Tl or Pb is typically about 10% too narrow.", "With spin–orbit coupling a gap in r²SCAN+rVV10 is usually too narrow, so it needn't be nearer the real one than the gap without."], "caution": "Some of these results are doubtful; see the notes after them.", "values": {"refractive_index_at_long_wavelengths": 1.93, "electronic_permittivity": 3.72, "refractive_index_at_589_nm": 1.99, "refractive_index_at_589_nm_by_polarisation": {"across c": 1.97, "along c": 2.02}, "birefringence_at_long_wavelengths": 0.049, "birefringence_at_589_nm": 0.052, "abbe_number": 23, "onset_of_direct_absorption_at_1_per_μm_eV": 4.85, "onset_above_band_gap_eV": 0.32, "onset_of_direct_absorption_at_10_per_μm_eV": 4.99, "direct_absorption_at_589_nm_per_μm": 0, "efficiency_of_an_ideal_solar_cell_0.5_μm_thick_by_direct_absorption_percent": 0.0}, "structure": {"cell": {"a": 6.446, "c": 12.471}, "sites": [["Pb", "4e", 0, 0, 0.3341], ["Mg", "2a", 0, 0, 0], ["Cl", "4f", 0.2777, 0.2777, 0], ["Cl", "8j", 0.3135, 0.3135, 0.3521]], "relaxed_in": "r²SCAN+rVV10", "starting_structure": "a calculated one from the Alexandria database"}, "ground_state": {"method": "r²SCAN+rVV10", "program": "dft", "energy_above_hull_meV_per_atom": 76, "magnetic_order": "none"}, "notes_on_the_results": {"notes": ["Every transition is moved up by 0.53 eV, which makes the least direct gap 4.60 eV, as in HSE06. The band gap in HSE06 is 4.54 eV, and without phonons nothing is absorbed between the two.", "The transition across r²SCAN+rVV10's least direct gap, at a point near k = (0.29, 0, 0), is forbidden or nearly so: its Kane energy 2|p|²/m is under 0.01 eV. The first transition at that point whose mean Kane energy is 1 eV or more lies 0.51 eV higher.", "Some polarisation reaches 1 per μm at 4.82 eV, and at 4.94 eV all of them do, a spread of 0.12 eV. By axis, it is first reached at 4.94 eV across c and 4.82 eV along c.", "Up to 12 eV, the mean ε₂, smoothed by 0.1 eV, has a peak of 7.8 at 6.3 eV.", "Spin–orbit coupling, which is left out, narrows the least direct gap by 0.67 eV, and may move the onsets by as much."]}, "run_times": {"this_property": ["HSE06 single point with band energies (18 atoms, 18 k-points, bands at 7 k-points): 18 s on 16 vCPUs (Intel Xeon).", "r²SCAN+rVV10 single point with independent-particle optics (18 atoms, 36 k-points, 18-point k-mesh for the optics, 172 bands, k·p interpolation between the k-points): 77 s on 4 vCPUs (Intel Xeon).", "r²SCAN+rVV10 single point with independent-particle optics (18 atoms, 36 k-points, 1 k-point for the optics, 45 empty bands): 38 s on 4 vCPUs (Intel Xeon).", "Together these used 12 vCPU-minutes."]}}